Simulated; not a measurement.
{"step": "NH3* + F* → NH2* + HF*", "covered_by": "F*, 14 in the cell, or 13.6 a nm²", "face": "Ir(111)", "about": "Part of a network of reactions for the thermal atomic layer deposition of Ir on itself. The slab was cut from the crystal at rev-vdW-DF2's lattice (a = 3.859 Å), and is 11.1 Å thick, with its lowest 67% of atoms held. In rev-vdW-DF2's tests of this slab with Cl, CO and an adatom, a finer k-mesh than the energies' moved an energy of adsorption by up to 0.02 eV (1.0%), a wider cell (where the site was the same) by 0.05 eV (2.3%), and more held layers by 0.06 eV (2.9%), where the percentages are of those energies' mean size.", "method": "Plane-wave PAW DFT in our DFT code. rev-vdW-DF2 made the structures and vibrations, from starts that learned potentials proposed, and r²SCAN+rVV10, optB88-vdW and RPBE are single points on those structures. optB88-vdW is close kin to rev-vdW-DF2, so their agreement shows little. RPBE has no dispersion, so it binds large fragments too weakly, to the slab and to each other. A star marks what is adsorbed. Energies are electronic, with no zero-point energy unless they say so. PET-MAD ran with D3 dispersion. The slab is Ir96, with its lowest 64 atoms held, in a cell of 1.03 nm² by 27.5 Å, with a dipole correction. Its k-mesh is 2×2 shifted for structures and 3×3 shifted for energies, which are extrapolated from a Gaussian smearing of 0.2 eV. Each energy had a search for lower electronic states. rev-vdW-DF2's also tested for a magnet, and the other methods have spin only where it found one. In a bond or a structure the slab's atoms are marked (s) and the layer's (l), and z is from the slab's highest atom under the layer alone. Atoms count as bonded within 1.22 times the sum of their covalent radii plus 0.1 Å, and hollows of different stacking aren't told apart. Wavenumbers are with the slab held still, so by the reduced mass the stretch of a bond to one of its atoms is too low, by up to about half where that atom is much the lighter. The layer is held still too, so the stretch of a heavy atom's bond to one of its light atoms can be several times too low. The layer's copies are spectators, and whatever the equation names is added to them. Every structure has that same count, which stay whole on the slab but are arranged anew, and its energy is taken against the layer alone, as its own search arranged it, which needn't be the lowest way. What is added can squeeze the spectators into the rest of a small cell, which can cost more than on a wide face at this coverage. Only a metal atom that is added, bare or in a complex, may bond to spectators, and not if one of its ligands is their like. Any other bond to one counts as another species, and so as another step. Whether such a layer would form, or last at a process's temperature, isn't tested here. Each reactant and product is at its lowest found, in a cell of its own with the whole layer.", "the_layer_alone_in_rev-vdW-DF2": {"copies_by_their_bonds": {"F to 1 Ir": 14}}, "search": "The learned potential PET-MAD began 18 scans and 40 guesses with the bonds half made, tried tops in 64 further arrangements of the spectators, and refined the lowest. DFT tried 1 of its lowest paths, and a lower one may exist. Moves between sites, of the spectators too, are taken to be faster than the step.", "known_errors": ["Against 15 barriers of small molecules on Ru, Rh, Ir and NiAl, derived from measurements (three are those of functionals that match molecular beams, one of them RPBE), the mean absolute error was 0.41 eV (46% of the mean size) in rev-vdW-DF2, 0.50 (55%) in r²SCAN+rVV10, 0.35 (39%) in optB88-vdW and 0.16 (18%) in RPBE. On average rev-vdW-DF2 put the 7 from the gas 0.56 eV (77%) too low, the 5 splittings on the surface 0.29 eV (31%) too low and the 3 recombinations 0.28 eV (22%) too high. In rev-vdW-DF2, 29 differences between them of over 0.2 eV (0.87 on average) were 58% off, and 86% had the right sign. So rev-vdW-DF2 missed our pass mark (0.2 eV and 25%, with differences under 50% off and 85% right in sign). RPBE met it. Trends between faces are barely tested. No measured case had a halogen, a precursor or a large ligand, or was on Mo or a silicide.", "That check is of clean faces. Among spectators only two values were checked, water's binding among O on Ru and CO's barrier to burning among O on Rh (with 0.44 of a layer, against the measured 0.5), and the mean absolute error was 0.18 eV (20% of the mean size) in rev-vdW-DF2, 0.33 (37%) in r²SCAN+rVV10, 0.18 (21%) in optB88-vdW and 0.27 (30%) in RPBE. These are too few for a pass.", "A lower arrangement may exist. A fragment that is no step's reactant has seldom had such a start.", "Of 161 random states and tops on covered faces, a search twice as long from another seed found one lower by over 0.1 eV for 29 (18%), by 1.12 eV at most, and only a higher one for 25. It found one for 1 of the 2 that had none.", "In 14 random cases with no spin in the narrower cells, VASP's r²SCAN+rVV10 gave the saddles' heights over their two ends within 0.008 eV of this program's on average (1.0% of their mean size), and 0.04 eV at worst."], "outcome": "On the lowest proposed path DFT couldn't converge this step's saddle, so the barrier is only an estimate, which may be too high or too low. The top is no stationary point: DFT relaxed it with its reacting coordinates held where PET-MAD's path was highest, and with springs on any other bond within the adsorbate that was about to part. ", "top_above_the_reactants_eV": {"clean": {"rev-vdW-DF2": 0.84, "r²SCAN+rVV10": 0.97, "optB88-vdW": 0.86, "RPBE": 0.76}}, "in_rev-vdW-DF2": {"apart": {"NH3*": "N to 1 Ir", "F*": "F to 1 Ir", "NH2*": "N to 2 Ir"}, "at_the_top": {"bonds_to_the_slab_Å": {"N1–Ir(s)": [1.93], "F5–Ir(s)": [2.18]}, "own_bonds_Å": {"N1–H3": 1.03, "N1–H4": 1.03, "H2–F5": 0.97}, "bader_charge_e": 0.09, "bader_charges_e": {"N1": -0.92, "H2": 0.72, "H3": 0.47, "H4": 0.47, "F5": -0.64}, "work_function_eV": {"the_layer_alone": 8.56, "with_it": 7.86}, "wavenumbers_cm-1": "680i 186 197 253 276 297 435 595 720 863 910 1440 3206 3236 3347", "to_the_nearest_spectators_Å": ["H4–F(l) 1.87", "H2–F(l) 1.93", "H3–F(l) 2.03"], "structure_Å": "N1 0.00 0.00 1.97; H2 1.32 1.38 2.35; H3 -0.83 0.39 2.45; H4 0.43 -0.82 2.43; F5 1.38 2.32 2.15; Ir(s) 0.01 0.02 0.05; Ir(s) 1.35 2.40 -0.03; F(l) 1.37 -2.35 1.91; F(l) 2.68 0.08 1.92; F(l) -2.75 0.04 1.90"}}, "run_times": ["a search for a fragment's layers with the learned potential PET-MAD (118 atoms): 2,085 s on 16 vCPUs (AMD EPYC).", "anneals by molecular dynamics, and relaxations with a learned potential, and not DFT (110 atoms): 94 s on one shared H100.", "relaxations with a learned potential, and not DFT (110 atoms): 1 s on one shared H100.", "rev-vdW-DF2 relaxation of a slab in our DFT code, 4 runs (110 atoms): 66 to 93 s each on 16 vCPUs (AMD EPYC).", "rev-vdW-DF2 single point on a slab in our DFT code, with a search for lower electronic states, 3 runs (110 to 115 atoms): 64 to 563 s each on 16 vCPUs (AMD EPYC).", "a search for a fragment's poses with the learned potential PET-MAD (100 atoms): 77 s on 16 vCPUs (AMD EPYC).", "a search for a step's saddles with the learned potential PET-MAD, 2 runs (101 to 115 atoms): 1,712 to 1,882 s each on 16 vCPUs (AMD EPYC).", "a search for a fragment's poses among spectators with the learned potential PET-MAD (114 atoms): 273 s on 16 vCPUs (Intel Xeon).", "rev-vdW-DF2 search for a saddle and its ends in our DFT code, with the learned potential PET-MAD choosing the steps (115 atoms): 2,590 s on 16 vCPUs (Intel Xeon).", "r²SCAN+rVV10 single point on a slab in our DFT code, with a search for lower electronic states, 2 runs (110 to 115 atoms): 273 to 309 s each on 16 vCPUs (AMD EPYC).", "optB88-vdW single point on a slab in our DFT code, with a search for lower electronic states, 2 runs (110 to 115 atoms): 61 to 181 s each on 16 vCPUs (AMD EPYC, Intel Xeon).", "RPBE single point on a slab in our DFT code, with a search for lower electronic states, 2 runs (110 to 115 atoms): 54 to 222 s each on 16 vCPUs (AMD EPYC, Intel Xeon).", "rev-vdW-DF2 force constants of an adsorbate by finite differences in our DFT code (115 atoms): 2,334 s on 16 vCPUs (Intel Xeon)."]}